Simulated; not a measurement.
{"material": "amorphous SiO₂/largely crystalline HfO₂ with an oxide layer of 75% U and 25% Al", "family": "dipole layers between amorphous silica and largely crystalline hafnia", "design": {"dopant": "U", "codopant": "Al", "share": 25}, "added_cations_1e14_per_cm2": {"Al": 1.81, "U": 5.44}, "method": "Learned potentials made this structure. NEP89 quenched the two films, and PET-MAD relaxed them, and then, with every mass set to 25 u, melted the middle of the stack at 5000 K, held it at 3200 K for 4.5 ps, cooled it to 1400 K in 9 ps and then to 100 K, and relaxed it. r²SCAN at 500 eV (PAW, Γ point, dipole correction) then relaxed it for up to 12 steps, towards 0.12 eV/Å. Atoms tagged 0 stayed where the potentials put them, and those tagged 2 moved as one body. The undoped stacks' and crystalline oxides' values were calculated beforehand in the DFT code, with the same PAW files. A threshold shift is the vacuum step of a blank, which is the same stack with a layer of HfO₂, less this stack's.", "check_against_measurements": "This method missed its check: for six elements, differences between mean shifts were 0.32 V off, where 0.25 was allowed and predicting no change gives 0.44. That supports a large change's direction, and not its size. The other quantities are unchecked. Measured with Al alone, in other stacks: +40 mV for each 10¹⁴/cm² (Suarez-Segovia et al., IEEE Electron Device Letters), and +0.12 V for 0.56 nm of its oxide (Zheng et al., IEEE Transactions on Electron Devices, 2022). No measured shift was compared for U.", "limits": "There is no silicon channel, gate metal or fixed charge, and the layer was put at the interface by hand. The potentials have no explicit long-range electrostatics. PET-MAD's energies favour large dipoles more than r²SCAN's do, so it probably exaggerates differences between layers. The slab's free faces can set its gap. The melt's height is fixed by an assumed volume for each oxide, which the added thickness mostly repeats.", "note": "This is one small glass. Its step scatters from glass to glass by 0.6 to 1.2 V, depending on the layer, so only the mean of many is a prediction. A state's shares are as the DFT code divides it among the atoms, and another division would give other shares.", "zero_of_the_shifts": "The blank only adds HfO₂ to HfO₂, which should shift nothing, yet its vacuum step lies 0.26 ± 0.05 V from that of the stack with no layer, for an unknown cause. So the zero of these shifts is unsure by about that much, and those from the blank were mostly more negative than the measured ones. This layer's mean shift is negative from the blank and positive from the stack with no layer, so the calculation doesn't show which way it moves a threshold.", "threshold_shift_of_all_cells_V": {"mean": -0.113, "standard_error": 0.063, "cells": 118, "mean_from_the_stack_with_no_layer": 0.161}, "left_out_of_the_mean_because": "the gap was under 0.2 eV", "r2SCAN": {"vacuum_step_hafnia_less_silica_eV": -0.508, "slab_gap_eV": 0.06, "highest_filled_state_shares": {"Si": 0.0, "O": 0.96, "Hf": 0.04, "U": 0.0, "Al": 0.0}, "lowest_empty_state_shares": {"Si": 0.0, "O": 0.08, "Hf": 0.0, "U": 0.92, "Al": 0.0}, "threshold_shift_V": -1.894, "largest_force_left_eV_per_angstrom": 0.447, "dopants": {"Al": {"effective_coordination_number": 3.91, "oxygen_bond_angstrom": 1.772, "share_of_its_oxygens_on_Si": 0.43, "share_of_its_oxygens_on_Hf": 0.29}, "U": {"effective_coordination_number": 3.99, "oxygen_bond_angstrom": 1.974, "share_of_its_oxygens_on_Si": 0.1, "share_of_its_oxygens_on_Hf": 0.52}}, "Si_O_Si_bridges": 41, "oxygens_on_one_Si": 14, "O_O_bonds": 0}, "structure_from_the_learned_potentials": {"cell_angstrom": [10.5, 10.5, 30.0], "elements": "Si O O O O O Si Si Si O O Si O O O O Si O Si O O Si Si O O O Si O O Si O O Si Si O Si O Si O O Si Si Si O O O O O Si O O O O O O O O O Si O O O Si O Si O Si O O O Si O Hf Hf Hf O O O O O O O O O O O O Hf Hf Hf O O Hf Hf Hf O Hf Hf O Hf Hf O O O O O Hf O O O Hf Hf O Hf O O O Hf O Hf O O O O O O O O Hf O O O O O O Hf Hf Hf O Hf O O O O O O O O U Al O O U Al O O O O O O U O O O U O O O U O O U O", "tags": "11100010111010010101100000010100011110001100100101010010101101101001010122221122211221111112112221212121112211112111221221111222221221212221112211111111111111111111111111111", "positions_angstrom": [[10.339, 7.469, 11.811], [4.252, 8.957, 12.039], [2.777, 9.331, 14.362], [1.648, 9.165, 5.584], [3.771, 7.743, 5.206], [7.476, 1.032, 5.847], [9.392, 4.818, 11.354], [8.667, 5.42, 8.26], [4.822, 1.537, 17.914], [8.954, 5.073, 9.822], [5.01, 1.974, 16.382], [5.131, 8.196, 5.993], [8.599, 0.904, 11.927], [7.151, 5.95, 8.14], [3.136, 3.356, 7.149], [9.566, 8.798, 11.265], [9.757, 3.975, 6.238], [0.554, 7.937, 13.202], [4.71, 3.02, 7.121], [3.266, 6.979, 18.49], [1.823, 4.525, 9.197], [0.182, 9.459, 6.2], [2.316, 7.725, 5.902], [6.136, 0.165, 7.869], [9.752, 8.157, 5.862], [8.655, 4.036, 7.426], [6.038, 0.501, 6.309], [5.163, 7.496, 14.353], [9.465, 2.635, 5.432], [1.563, 5.263, 10.629], [4.958, 1.707, 6.183], [1.26, 6.576, 5.483], [10.224, 6.617, 6.047], [4.856, 7.964, 10.939], [0.452, 4.303, 11.375], [5.518, 2.361, 10.147], [7.443, 3.158, 15.739], [5.891, 5.716, 7.151], [1.317, 1.88, 8.451], [0.708, 3.971, 6.955], [6.323, 10.183, 9.415], [3.726, 4.016, 12.222], [0.189, 0.71, 8.609], [9.818, 6.382, 7.619], [5.451, 0.749, 10.289], [0.458, 9.828, 7.776], [9.933, 0.17, 5.484], [7.09, 2.693, 10.455], [9.016, 1.282, 6.2], [9.639, 6.052, 15.629], [6.062, 6.858, 5.977], [8.769, 3.561, 12.191], [9.345, 1.273, 7.821], [4.539, 5.926, 8.043], [3.64, 7.548, 9.892], [2.402, 7.455, 7.512], [0.836, 4.264, 14.372], [9.585, 5.311, 5.309], [7.743, 2.316, 11.892], [2.917, 5.212, 11.471], [4.741, 8.423, 7.564], [7.921, 10.221, 9.725], [8.977, 4.151, 18.806], [5.104, 2.772, 8.665], [9.09, 10.286, 10.823], [5.697, 9.625, 5.486], [1.774, 3.389, 8.02], [0.894, 6.771, 10.725], [5.662, 4.224, 6.551], [2.44, 1.871, 15.247], [3.788, 7.325, 8.319], [5.899, 8.728, 9.934], [4.37, 4.54, 24.354], [7.87, 9.793, 24.372], [6.119, 1.876, 23.258], [7.87, 0.761, 22.98], [9.239, 0.349, 17.918], [7.128, 5.471, 13.955], [6.121, 8.498, 24.742], [4.371, 3.287, 22.77], [7.873, 8.542, 22.787], [1.017, 1.846, 18.808], [5.886, 7.321, 18.594], [6.117, 5.687, 24.787], [6.116, 0.442, 24.794], [9.426, 4.069, 17.235], [4.824, 5.124, 20.214], [1.024, 6.089, 20.247], [4.428, 7.03, 20.26], [6.301, 9.354, 18.938], [5.635, 5.039, 16.639], [4.37, 0.76, 22.972], [8.759, 1.97, 16.809], [0.885, 2.766, 20.685], [4.369, 9.794, 24.369], [0.869, 0.761, 22.973], [0.869, 4.542, 24.36], [7.69, 1.442, 20.407], [4.372, 8.54, 22.786], [7.732, 5.214, 15.717], [7.868, 4.54, 24.358], [6.151, 0.918, 18.6], [2.62, 0.444, 24.79], [1.048, 8.883, 19.075], [7.836, 0.721, 15.39], [2.666, 1.986, 21.149], [2.621, 7.13, 23.267], [9.616, 3.248, 24.733], [10.16, 4.27, 19.9], [10.446, 2.007, 15.75], [4.203, 3.349, 20.643], [2.829, 9.016, 18.221], [9.623, 8.5, 24.743], [7.977, 6.947, 20.13], [0.497, 6.237, 18.325], [6.618, 9.477, 16.891], [7.87, 6.016, 22.974], [9.619, 1.879, 23.262], [1.117, 7.852, 16.356], [9.621, 7.131, 23.268], [2.621, 5.689, 24.787], [1.346, 10.243, 16.798], [2.566, 7.066, 21.092], [9.585, 1.82, 21.11], [5.996, 2.216, 21.074], [2.621, 3.248, 24.725], [0.865, 3.288, 22.776], [9.621, 0.443, 24.794], [2.62, 1.877, 23.256], [7.869, 3.288, 22.772], [4.361, 9.151, 19.572], [9.619, 5.688, 24.788], [0.871, 6.013, 22.974], [9.745, 6.819, 21.022], [0.87, 8.539, 22.786], [6.211, 1.69, 14.83], [0.87, 9.795, 24.368], [6.12, 7.131, 23.266], [6.118, 3.246, 24.727], [10.048, 9.086, 17.82], [6.278, 7.33, 21.109], [8.432, 8.27, 18.729], [4.371, 6.013, 22.969], [2.62, 8.501, 24.74], [9.589, 9.176, 15.673], [7.861, 8.613, 13.547], [2.832, 5.914, 15.903], [9.293, 6.246, 12.116], [4.785, 6.693, 16.743], [5.642, 6.092, 13.258], [7.908, 5.312, 19.068], [8.219, 2.683, 18.822], [1.864, 1.838, 17.076], [4.429, 9.02, 13.734], [10.423, 0.455, 10.158], [4.589, 4.676, 13.38], [2.129, 4.402, 20.447], [7.071, 7.078, 16.175], [5.578, 6.712, 11.634], [5.537, 10.268, 14.363], [0.931, 5.639, 16.383], [4.564, 3.162, 11.139], [0.697, 0.652, 13.406], [2.604, 2.916, 12.722], [7.265, 8.976, 15.188], [6.604, 2.277, 13.002], [4.145, 2.736, 18.731], [7.404, 10.034, 20.388], [0.872, 2.517, 13.743], [4.073, 8.46, 16.614], [3.574, 0.449, 17.85], [0.917, 9.244, 14.812], [1.766, 3.847, 17.141]]}, "structure_after_r2SCAN": {"cell_angstrom": [10.5, 10.5, 30.0], "elements": "Si O O O O O Si Si Si O O Si O O O O Si O Si O O Si Si O O O Si O O Si O O Si Si O Si O Si O O Si Si Si O O O O O Si O O O O O O O O O Si O O O Si O Si O Si O O O Si O Hf Hf Hf O O O O O O O O O O O O Hf Hf Hf O O Hf Hf Hf O Hf Hf O Hf Hf O O O O O Hf O O O Hf Hf O Hf O O O Hf O Hf O O O O O O O O Hf O O O O O O Hf Hf Hf O Hf O O O O O O O O U Al O O U Al O O O O O O U O O O U O O O U O O U O", "tags": "11100010111010010101100000010100011110001100100101010010101101101001010122221122211221111112112221212121112211112111221221111222221221212221112211111111111111111111111111111", "positions_angstrom": [[10.303, 7.434, 11.796], [4.221, 8.908, 12.044], [2.639, 9.232, 14.357], [1.648, 9.165, 5.584], [3.771, 7.743, 5.206], [7.476, 1.032, 5.847], [9.378, 4.78, 11.348], [8.667, 5.42, 8.26], [4.494, 1.308, 17.822], [8.963, 5.046, 9.816], [4.957, 1.841, 16.403], [5.131, 8.196, 5.993], [8.57, 0.876, 11.892], [7.151, 5.95, 8.14], [3.136, 3.356, 7.149], [9.57, 8.787, 11.278], [9.757, 3.975, 6.238], [0.481, 7.885, 13.234], [4.71, 3.02, 7.121], [2.884, 6.718, 18.222], [1.826, 4.506, 9.219], [0.182, 9.459, 6.2], [2.316, 7.725, 5.902], [6.136, 0.165, 7.869], [9.752, 8.157, 5.862], [8.655, 4.036, 7.426], [6.038, 0.501, 6.309], [5.124, 7.423, 14.32], [9.465, 2.635, 5.432], [1.567, 5.233, 10.651], [4.958, 1.707, 6.183], [1.26, 6.576, 5.483], [10.224, 6.617, 6.047], [4.85, 7.936, 10.937], [0.443, 4.277, 11.394], [5.486, 2.341, 10.147], [7.341, 3.1, 15.618], [5.891, 5.716, 7.151], [1.317, 1.88, 8.451], [0.708, 3.971, 6.955], [6.319, 10.16, 9.403], [3.711, 3.968, 12.25], [0.189, 0.71, 8.609], [9.818, 6.382, 7.619], [5.465, 0.728, 10.29], [0.458, 9.828, 7.776], [9.933, 0.17, 5.484], [7.048, 2.719, 10.463], [9.016, 1.282, 6.2], [9.728, 5.941, 15.866], [6.062, 6.858, 5.977], [8.771, 3.512, 12.193], [9.345, 1.273, 7.821], [4.539, 5.926, 8.043], [3.632, 7.529, 9.894], [2.402, 7.455, 7.512], [0.717, 4.358, 14.324], [9.585, 5.311, 5.309], [7.715, 2.284, 11.874], [2.904, 5.182, 11.52], [4.741, 8.423, 7.564], [7.924, 10.169, 9.695], [8.4, 3.966, 19.004], [5.104, 2.772, 8.665], [9.08, 10.264, 10.797], [5.697, 9.625, 5.486], [1.774, 3.389, 8.02], [0.895, 6.744, 10.761], [5.662, 4.224, 6.551], [2.313, 2.223, 15.435], [3.788, 7.325, 8.319], [5.886, 8.713, 9.938], [3.852, 4.152, 24.342], [7.352, 9.405, 24.361], [5.602, 1.488, 23.246], [7.352, 0.373, 22.968], [8.865, 0.232, 17.89], [7.199, 5.493, 13.98], [5.604, 8.11, 24.73], [3.853, 2.899, 22.758], [7.356, 8.154, 22.775], [0.556, 1.702, 18.695], [5.585, 7.052, 18.6], [5.6, 5.299, 24.775], [5.599, 0.054, 24.782], [8.845, 4.028, 17.436], [4.249, 4.774, 20.072], [0.481, 5.674, 20.5], [3.932, 6.68, 20.179], [5.888, 9.104, 18.826], [5.552, 4.877, 16.574], [3.852, 0.372, 22.96], [8.522, 1.957, 16.862], [0.391, 2.372, 20.711], [3.852, 9.406, 24.357], [0.352, 0.373, 22.961], [0.352, 4.154, 24.348], [7.174, 1.121, 20.428], [3.854, 8.152, 22.774], [7.79, 5.161, 15.764], [7.351, 4.152, 24.346], [5.708, 0.653, 18.646], [2.102, 0.056, 24.778], [0.79, 9.127, 18.885], [7.72, 0.656, 15.382], [2.168, 1.573, 21.095], [2.104, 6.742, 23.255], [9.099, 2.86, 24.721], [9.692, 3.97, 19.996], [10.263, 2.198, 15.852], [3.672, 3.011, 20.65], [2.539, 8.853, 18.072], [9.105, 8.112, 24.731], [7.482, 6.878, 20.308], [0.208, 6.248, 18.567], [6.547, 9.356, 16.874], [7.353, 5.628, 22.962], [9.101, 1.491, 23.25], [1.189, 7.915, 16.46], [9.104, 6.743, 23.256], [2.104, 5.301, 24.776], [1.013, 10.376, 16.345], [2.095, 6.698, 21.019], [9.088, 1.441, 21.083], [5.466, 1.882, 21.052], [2.103, 2.86, 24.713], [0.348, 2.9, 22.764], [9.103, 0.055, 24.782], [2.102, 1.489, 23.244], [7.352, 2.9, 22.761], [3.945, 8.827, 19.483], [9.102, 5.3, 24.776], [0.354, 5.625, 22.962], [9.25, 6.572, 21.108], [0.353, 8.151, 22.774], [6.115, 1.639, 14.792], [0.352, 9.407, 24.357], [5.603, 6.743, 23.254], [5.601, 2.858, 24.715], [9.618, 8.98, 17.875], [5.675, 6.945, 21.139], [8.117, 8.05, 18.79], [3.854, 5.625, 22.957], [2.102, 8.113, 24.728], [9.396, 8.901, 15.733], [7.764, 8.647, 13.498], [2.77, 5.759, 15.758], [9.265, 6.213, 12.102], [4.745, 6.528, 16.642], [5.71, 6.037, 13.225], [7.42, 5.142, 19.414], [7.723, 2.464, 18.904], [1.608, 1.937, 17.143], [4.312, 8.944, 13.744], [10.418, 0.437, 10.155], [4.685, 4.598, 13.341], [1.661, 4.0, 20.579], [6.982, 6.945, 16.219], [5.591, 6.687, 11.619], [5.422, 10.186, 14.381], [1.068, 5.826, 16.768], [4.461, 3.065, 11.137], [0.622, 0.817, 13.488], [2.565, 2.951, 12.862], [7.167, 8.909, 15.16], [6.563, 2.189, 12.962], [3.617, 2.409, 18.634], [6.907, 9.662, 20.365], [0.737, 2.658, 13.778], [4.12, 8.313, 16.64], [3.268, 0.218, 17.575], [0.743, 9.225, 14.765], [1.452, 3.936, 17.509]]}, "run_times": ["melt and quench of 2 cells with the learned potential PET-MAD, 64 runs (173 atoms): 2,999 to 6,741 s each on 4 vCPUs (AMD EPYC, Intel Xeon).", "r²SCAN relaxation, 126 runs (173 atoms): 633 to 6,068 s each on 16 vCPUs (AMD EPYC, Intel Xeon).", "HSE06 single point, 4 runs (173 atoms): 687 to 966 s each on 16 vCPUs (AMD EPYC, Intel Xeon)."]}